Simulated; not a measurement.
{"formula": "Y3RuO7", "space_group": "Amm2", "property": "infrared spectrum", "method": {"name": "r²SCAN, from the harmonic vibrations at Γ and the Born charges, with those charges from Berry phases, and with the electronic permittivity in HSE06", "program": "dft", "known_error": "In our tests of r²SCAN on 200 measured infrared and Raman lines of 41 crystals, half of the frequencies were within 1.6% and nine in ten within 7%, soft ones worst, but no intensity was compared with a measurement; none of those tests was on a magnet."}, "notes": ["In our tests HSE06's electronic permittivity was 5% below the measured one in MnO, and 7 to 25% below PBEsol+U's in four oxides.", "By symmetry, the optical modes are 12A2, seen in Raman spectra alone; and 19A1 + 15B1 + 17B2, seen in both Raman and infrared spectra.", "Only a few kinds of bond are examined in naming a mode's motion, so it may also stretch others.", "The magnetic order has less symmetry than the atoms, and the modes are averaged over its domains, so any splitting that it causes is left out.", "The lines are at their harmonic, transverse frequencies. Stability away from Γ wasn't calculated. Intensities are areas, averaged over directions and for a mole of the formula as it's written. A relative one has the largest as 100, and is null where symmetry forbids the line. Brackets give the direction of the field that is absorbed. Only the main shares of the kinetic energy are given.", "The remaining notes are on the crystal's structure and ground state.", "r²SCAN can choose the wrong magnetic order, or give one to a crystal that really has none."], "caution": "The crystal's structure or ground state is in some doubt; see the notes after the results.", "structure": {"cell": {"a": 7.319, "b": 10.437, "c": 7.344}, "sites": [["Y", "4c", 0.2477, 0, 0], ["Y", "4d", 0, 0.2228, 0.3244], ["Y", "4e", 0.5, 0.2297, 0.7377], ["Ru", "4c", 0.2514, 0, 0.5339], ["O", "2a", 0, 0, 0.4536], ["O", "2b", 0.5, 0, 0.6233], ["O", "4d", 0, 0.1344, 0.0525], ["O", "4e", 0.5, 0.1326, 0.0079], ["O", "8f", 0.2139, 0.1274, 0.7287], ["O", "8f", 0.289, 0.1305, 0.3552]], "relaxed_in": "r²SCAN", "starting_structure": "a guess, made by putting other elements into another crystal's structure, and relaxing or resizing it with learned potentials"}, "values": {"infrared_active_lines": 51, "strongest_line_cm-1": 285, "its_intensity_km_per_mol": 2169, "total_intensity_km_per_mol": 14127, "highest_polar_longitudinal_frequency_cm-1": 816, "lines": [{"frequency_cm-1": 86, "symmetry": "B1 (∥ a)", "relative_intensity": 0, "raman_active": true, "kinetic_energy": "Y 93%"}, {"frequency_cm-1": 90, "symmetry": "A2", "relative_intensity": null, "raman_active": true, "kinetic_energy": "O 66%, Y 33%"}, {"frequency_cm-1": 91, "symmetry": "A1 (∥ c)", "relative_intensity": 9, "raman_active": true, "kinetic_energy": "Y 82%"}, {"frequency_cm-1": 106, "symmetry": "B2 (∥ b)", "relative_intensity": 0, "raman_active": true, "kinetic_energy": "Y 54%, O 30%, Ru 16%"}, {"frequency_cm-1": 114, "symmetry": "A2", "relative_intensity": null, "raman_active": true, "kinetic_energy": "Y 80%"}, {"frequency_cm-1": 123, "symmetry": "A1 (∥ c)", "relative_intensity": 1, "raman_active": true, "kinetic_energy": "Y 92%"}, {"frequency_cm-1": 130, "symmetry": "B2 (∥ b)", "relative_intensity": 2, "raman_active": true, "kinetic_energy": "O 72%, Y 21%"}, {"frequency_cm-1": 138, "symmetry": "B1 (∥ a)", "relative_intensity": 0, "raman_active": true, "kinetic_energy": "Y 71%, Ru 22%"}, {"frequency_cm-1": 155, "symmetry": "A1 (∥ c)", "relative_intensity": 33, "raman_active": true, "kinetic_energy": "Y 77%, O 22%"}, {"frequency_cm-1": 163, "symmetry": "B1 (∥ a)", "relative_intensity": 0, "raman_active": true, "kinetic_energy": "Ru 51%, O 47%"}, {"frequency_cm-1": 164, "symmetry": "B2 (∥ b)", "relative_intensity": 1, "raman_active": true, "kinetic_energy": "Y 93%"}, {"frequency_cm-1": 167, "symmetry": "A2", "relative_intensity": null, "raman_active": true, "kinetic_energy": "Y 76%, O 23%"}, {"frequency_cm-1": 169, "symmetry": "A1 (∥ c)", "relative_intensity": 0, "raman_active": true, "kinetic_energy": "Y 90%"}, {"frequency_cm-1": 178, "symmetry": "B1 (∥ a)", "relative_intensity": 0, "raman_active": true, "kinetic_energy": "Y 55%, Ru 41%"}, {"frequency_cm-1": 178, "symmetry": "A1 (∥ c)", "relative_intensity": 7, "raman_active": true, "kinetic_energy": "Y 62%, Ru 23%"}, {"frequency_cm-1": 199, "symmetry": "A2", "relative_intensity": null, "raman_active": true, "kinetic_energy": "Ru 39%, O 34%, Y 27%"}, {"frequency_cm-1": 214, "symmetry": "B2 (∥ b)", "relative_intensity": 33, "raman_active": true, "kinetic_energy": "O 48%, Y 44%"}, {"frequency_cm-1": 214, "symmetry": "A2", "relative_intensity": null, "raman_active": true, "kinetic_energy": "Y 70%, O 19%"}, {"frequency_cm-1": 224, "symmetry": "B1 (∥ a)", "relative_intensity": 0, "raman_active": true, "kinetic_energy": "Y 90%"}, {"frequency_cm-1": 229, "symmetry": "B2 (∥ b)", "relative_intensity": 4, "raman_active": true, "kinetic_energy": "Y 64%, O 35%"}, {"frequency_cm-1": 233, "symmetry": "B2 (∥ b)", "relative_intensity": 3, "raman_active": true, "kinetic_energy": "O 61%, Y 35%"}, {"frequency_cm-1": 234, "symmetry": "A1 (∥ c)", "relative_intensity": 0, "raman_active": true, "kinetic_energy": "Y 78%, O 15%"}, {"frequency_cm-1": 257, "symmetry": "A2", "relative_intensity": null, "raman_active": true, "kinetic_energy": "O 87%"}, {"frequency_cm-1": 258, "symmetry": "B2 (∥ b)", "relative_intensity": 0, "raman_active": true, "kinetic_energy": "O 51%, Y 49%"}, {"frequency_cm-1": 263, "symmetry": "A1 (∥ c)", "relative_intensity": 2, "raman_active": true, "kinetic_energy": "O 84%"}, {"frequency_cm-1": 280, "symmetry": "A1 (∥ c)", "relative_intensity": 0, "raman_active": true, "kinetic_energy": "Ru 50%, O 37%"}, {"frequency_cm-1": 285, "symmetry": "B1 (∥ a)", "relative_intensity": 100, "raman_active": true, "kinetic_energy": "O 77%"}, {"frequency_cm-1": 312, "symmetry": "A1 (∥ c)", "relative_intensity": 6, "raman_active": true, "kinetic_energy": "O 66%, Ru 27%"}, {"frequency_cm-1": 312, "symmetry": "B2 (∥ b)", "relative_intensity": 17, "raman_active": true, "kinetic_energy": "O 93%"}, {"frequency_cm-1": 322, "symmetry": "B2 (∥ b)", "relative_intensity": 57, "raman_active": true, "kinetic_energy": "O 63%, Y 36%"}, {"frequency_cm-1": 326, "symmetry": "B1 (∥ a)", "relative_intensity": 0, "raman_active": true, "kinetic_energy": "O 80%"}, {"frequency_cm-1": 327, "symmetry": "A2", "relative_intensity": null, "raman_active": true, "kinetic_energy": "O 98%"}, {"frequency_cm-1": 346, "symmetry": "B2 (∥ b)", "relative_intensity": 0, "raman_active": true, "kinetic_energy": "O 81%, Y 19%"}, {"frequency_cm-1": 352, "symmetry": "A2", "relative_intensity": null, "raman_active": true, "kinetic_energy": "O 80%, Ru 16%"}, {"frequency_cm-1": 359, "symmetry": "B1 (∥ a)", "relative_intensity": 7, "raman_active": true, "kinetic_energy": "O 83%"}, {"frequency_cm-1": 371, "symmetry": "A2", "relative_intensity": null, "raman_active": true, "kinetic_energy": "O 96%"}, {"frequency_cm-1": 373, "symmetry": "B1 (∥ a)", "relative_intensity": 33, "raman_active": true, "kinetic_energy": "O 91%"}, {"frequency_cm-1": 374, "symmetry": "B2 (∥ b)", "relative_intensity": 20, "raman_active": true, "kinetic_energy": "O 82%"}, {"frequency_cm-1": 376, "symmetry": "A1 (∥ c)", "relative_intensity": 2, "raman_active": true, "kinetic_energy": "O 96%"}, {"frequency_cm-1": 385, "symmetry": "A2", "relative_intensity": null, "raman_active": true, "kinetic_energy": "O 98%"}, {"frequency_cm-1": 390, "symmetry": "B1 (∥ a)", "relative_intensity": 5, "raman_active": true, "kinetic_energy": "O 98%"}, {"frequency_cm-1": 395, "symmetry": "B2 (∥ b)", "relative_intensity": 2, "raman_active": true, "kinetic_energy": "O 73%, Ru 21%"}, {"frequency_cm-1": 397, "symmetry": "A1 (∥ c)", "relative_intensity": 55, "raman_active": true, "kinetic_energy": "O 72%, Ru 19%"}, {"frequency_cm-1": 406, "symmetry": "A1 (∥ c)", "relative_intensity": 24, "raman_active": true, "kinetic_energy": "O 85%"}, {"frequency_cm-1": 426, "symmetry": "A1 (∥ c)", "relative_intensity": 31, "raman_active": true, "kinetic_energy": "O 96%"}, {"frequency_cm-1": 430, "symmetry": "B2 (∥ b)", "relative_intensity": 0, "raman_active": true, "kinetic_energy": "O 99%"}, {"frequency_cm-1": 452, "symmetry": "A1 (∥ c)", "relative_intensity": 1, "raman_active": true, "kinetic_energy": "O 92%"}, {"frequency_cm-1": 463, "symmetry": "B1 (∥ a)", "relative_intensity": 0, "raman_active": true, "kinetic_energy": "O 97%"}, {"frequency_cm-1": 483, "symmetry": "A1 (∥ c)", "relative_intensity": 0, "raman_active": true, "kinetic_energy": "O 93%"}, {"frequency_cm-1": 484, "symmetry": "B2 (∥ b)", "relative_intensity": 22, "raman_active": true, "kinetic_energy": "O 94%"}, {"frequency_cm-1": 500, "symmetry": "A1 (∥ c)", "relative_intensity": 0, "raman_active": true, "kinetic_energy": "O 89%"}, {"frequency_cm-1": 505, "symmetry": "B2 (∥ b)", "relative_intensity": 12, "raman_active": true, "kinetic_energy": "O 93%"}, {"frequency_cm-1": 518, "symmetry": "B1 (∥ a)", "relative_intensity": 31, "raman_active": true, "kinetic_energy": "O 84%, Ru 15%", "motion": "stretches Ru–O"}, {"frequency_cm-1": 519, "symmetry": "A2", "relative_intensity": null, "raman_active": true, "kinetic_energy": "O 88%", "motion": "stretches Ru–O"}, {"frequency_cm-1": 546, "symmetry": "A1 (∥ c)", "relative_intensity": 4, "raman_active": true, "kinetic_energy": "O 98%"}, {"frequency_cm-1": 590, "symmetry": "B2 (∥ b)", "relative_intensity": 31, "raman_active": true, "kinetic_energy": "O 96%"}, {"frequency_cm-1": 593, "symmetry": "A1 (∥ c)", "relative_intensity": 29, "raman_active": true, "kinetic_energy": "O 90%", "motion": "stretches Ru–O"}, {"frequency_cm-1": 613, "symmetry": "A2", "relative_intensity": null, "raman_active": true, "kinetic_energy": "O 98%", "motion": "stretches Ru–O"}, {"frequency_cm-1": 644, "symmetry": "B1 (∥ a)", "relative_intensity": 23, "raman_active": true, "kinetic_energy": "O 99%", "motion": "stretches Ru–O"}, {"frequency_cm-1": 652, "symmetry": "B1 (∥ a)", "relative_intensity": 31, "raman_active": true, "kinetic_energy": "O 97%", "motion": "stretches Ru–O"}, {"frequency_cm-1": 666, "symmetry": "B2 (∥ b)", "relative_intensity": 8, "raman_active": true, "kinetic_energy": "O 99%", "motion": "stretches Ru–O"}, {"frequency_cm-1": 717, "symmetry": "A1 (∥ c)", "relative_intensity": 3, "raman_active": true, "kinetic_energy": "O 99%", "motion": "stretches Ru–O"}, {"frequency_cm-1": 816, "symmetry": "B1 (∥ a)", "relative_intensity": 0, "raman_active": true, "kinetic_energy": "O 100%", "motion": "stretches Ru–O"}]}, "ground_state": {"method": "r²SCAN", "program": "dft", "energy_above_hull_meV_per_atom": 0, "magnetic_order": "antiferromagnetic"}, "notes_on_the_results": {"notes": ["The Born charges, as means over directions and each element's atoms, are 4.10 for Y, 6.54 for Ru and −2.69 for O. A line's dipole needn't follow from the mean Born charges, since their principal values run from 3.17 to 5.17 for Y and from −5.86 to −1.32 for O.", "The remaining notes are on the crystal's structure and ground state.", "The crystal's relaxation began in space group Cmcm with 22 atoms in the primitive cell, and didn't keep that symmetry.", "The pattern of the opposed spins is in doubt, since the order that was lowest in rougher runs seems to lack a change of structure by which the ground state gained.", "Without a U, the gap in r²SCAN of a compound with moments on an open d shell can be several times too narrow.", "The ground state leaves out spin–orbit coupling, which is strong on Ru, and can change or remove the moments, and with them the order and any gap."]}, "run_times": {"this_property": ["r²SCAN finite-difference Γ-point phonons with their ground state (22 atoms, 72 k-points, spin-polarised): 27 min on 16 vCPUs (AMD EPYC).", "r²SCAN single point with Berry-phase polarisation, 77 runs (22 atoms, 180 k-points, spin-polarised): 43 to 58 s each on 16 vCPUs (AMD EPYC), summing to 62 min.", "HSE06 single point (22 atoms, 36 k-points, spin-polarised): 83 s on 16 vCPUs (AMD EPYC).", "HSE06 DFPT permittivity and Born charges with their ground state (22 atoms, 36 k-points, further k-points of its own for the field's response, spin-polarised): 21 min on 32 vCPUs (AMD EPYC).", "Together these used 35 vCPU-hours."]}}